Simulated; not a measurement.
{"material": "Sr₀.₅Pb₀.₅SnO₃/Ba₀.₅Pb₀.₅SnO₃ on KTaO₃(001)", "family": "junctions of perovskite oxides", "design": {"substrate": "KTaO3", "face": "001", "first": "Sr0.5Pb0.5SnO3", "second": "Ba0.5Pb0.5SnO3"}, "junction": "Sr₀.₅Pb₀.₅SnO₃/Ba₀.₅Pb₀.₅SnO₃ on KTaO₃(001)", "structure": "perovskite", "substrate": "KTaO₃", "face": "(001)", "method": {"program": "dft", "version": "0.2.0 for most permittivities and relaxations of superlattices", "settings": "PAW at 520 eV. Each layer is relaxed in r²SCAN as a strained bulk crystal. Its band edges are those of a dielectric-dependent hybrid, which is PBE0 with its share of exact exchange set once to the inverse of the layer's electronic permittivity in r²SCAN. r²SCAN adds the shifts from a finer k-mesh and from spin–orbit coupling. The potentials at the atoms of an r²SCAN superlattice line up the two layers, whose middles are held while the interfaces relax, and the barriers are the mean of its two interfaces'."}, "check_against_measurements": {"summary": "The barrier for holes was compared with five measured junctions (Schafranek et al., 2011; Treske et al., 2015; Baniecki et al., 2017; Kim et al., 2019; Hoffmann et al., 2026), which are too few for a verdict. Two of the five are photoemission values that their authors think 0.3 and 0.4 eV too small, and two more junctions were left out since laboratories disagree. Its mean error was 0.58 eV in a value, more than the measured values' mean size of 0.34 eV, and 0.43 eV in a change between two junctions, which beats predicting no change (0.73 eV) only through one of the five. Two barriers calculated as 1.1 eV were measured as 0.16 and 0.30 eV, and one calculated as −0.54 eV as 0.15 eV. HSE06, which hadn't been chosen beforehand, did better on the same five, with 0.37 eV in a value and 0.16 eV in a change. The barrier for electrons did worse than predicting no change, with a mean error of 1.2 eV on six junctions, whose values were derived from valence offsets and gaps, or from tunnelling fits that their authors call underestimates (Kim et al., 2017 and 2019; Cho et al., 2021). Alloys and the gaps are unchecked.", "properties": {"barrier for holes": {"bar": "missed, with too few cases, an error in a change of 0.43 eV, against a bar of 0.35 and 0.73 for predicting no change, and an error in a value of 0.58 eV, against a bar of 0.17", "least_change_taken_as_resolved": "0.75 eV"}}, "failed": {"barrier for electrons": "an error in a change of 0.83 eV, against a bar of 0.13 and 0.27 for predicting no change"}}, "warnings": "An alloy is one small ordered cell, the interfaces are undoped, and the atoms don't vibrate. Whether a layer could be grown, or would relax its strain, separate or take another structure, is untested. Each bulk layer keeps a centre of inversion, so a ferroelectric is calculated unpolarised. The superlattice's free planes can polarise. In five junctions with a titanate, barring their moves in the plane changed the r²SCAN line-up by up to 0.05 eV. Relaxed in the DFT code's r²SCAN, eleven alloys' lattice constants lay from 0.1% below to 0.8% above the interpolated ones, so an alloy's strains can be out by that much. Two B cations in equal amounts are in rock-salt order, whose gap may be far from a random alloy's. The layers share an AO plane at one interface and a BO₂ plane at the other, and the barriers are the mean of the two. Those planes leave no charge even where the cations' valences differ, so any electron gas is left out.", "definitions": "The barrier for electrons is the second layer's conduction edge less the first's, and that for holes is the first's valence edge less the second's. Of the four methods, the last is the result, and the only one that the check against measurements speaks of. The substrate only sets the lattice in the plane. Strain is positive under tension, against a lattice that in an alloy is interpolated linearly between calculated ones.", "barriers_from_the_first_layer_into_the_second_eV": {"r²SCAN": {"electrons": -0.553, "holes": 0.392}, "HSE06": {"electrons": -0.555, "holes": 0.407}, "dielectric-dependent hybrid": {"electrons": -0.585, "holes": 0.367}, "that hybrid with spin–orbit coupling": {"electrons": -0.585, "holes": 0.371}}, "calculated_alignment": "staggered (type II)", "layers": [{"material": "Sr₀.₅Pb₀.₅SnO₃", "is_an_ordered_model_of_an_alloy": true, "strains_along_the_cell_vectors_in_the_plane_percent": [-1.71, -1.71], "principal_strains_in_the_plane_percent": [-1.71, -1.71], "strain_along_the_growth_percent": 1.72, "mean_bonds_A": {"Sn–O": 2.054}, "mean_B_O_B_angles_degrees": {"in the plane": 156.8, "across the plane": 162.4}, "electronic_permittivity_r2scan": 4.71, "share_of_exact_exchange": 0.212, "orbitals_of_the_edges_r2scan": {"valence": {"O 2s": 0.009, "O 2p": 0.683, "Sn 5p": 0.017, "Pb 6s": 0.29}, "conduction": {"O 2s": 0.151, "O 2p": 0.251, "Sn 5s": 0.536, "Sr 5s": 0.016, "Pb 6s": 0.042}}, "gap_eV": {"r²SCAN": 2.336, "HSE06": 2.986, "dielectric-dependent hybrid": 3.392, "that hybrid with spin–orbit coupling": 3.373}, "structure_before_relaxing_A": {"symbols": ["O", "O", "O", "O", "O", "O", "O", "O", "O", "O", "O", "O", "Sn", "Sn", "Sn", "Sn", "Sr", "Pb", "Sr", "Pb"], "cell": [[5.643, 0.0, 0.0], [0.0, 5.643, 0.0], [0.0, 0.0, 8.203308]], "positions": [[1.269675, 1.551825, -0.205083], [4.091175, 1.269675, 0.205083], [1.551825, 4.373325, -0.205083], [4.373325, 4.091175, 0.205083], [0.28215, 0.0, 2.050827], [2.53935, 2.8215, 2.050827], [1.269675, 1.551825, 4.306737], [4.091175, 1.269675, 3.896571], [1.551825, 4.373325, 4.306737], [4.373325, 4.091175, 3.896571], [-0.28215, 0.0, 6.152481], [3.10365, 2.8215, 6.152481], [0.0, 0.0, 0.0], [2.8215, 2.8215, 0.0], [0.0, 0.0, 4.101654], [2.8215, 2.8215, 4.101654], [2.8215, 0.0, 2.050827], [0.0, 2.8215, 2.050827], [2.8215, 0.0, 6.152481], [0.0, 2.8215, 6.152481]]}, "structure_after_relaxing_A": {"symbols": ["O", "O", "O", "O", "O", "O", "O", "O", "O", "O", "O", "O", "Sn", "Sn", "Sn", "Sn", "Sr", "Pb", "Sr", "Pb"], "cell": [[5.643, 0.0, 0.0], [0.0, 5.643, 0.0], [0.0, 0.0, 8.25855]], "positions": [[1.197929, 1.622933, 7.978097], [3.973208, 1.155487, 0.185172], [1.669792, 4.487513, 8.073378], [4.445071, 4.020067, 0.280453], [0.306639, 0.077676, 2.064638], [2.500229, 2.831061, 2.064638], [1.197929, 1.622933, 4.409728], [3.973208, 1.155487, 3.944103], [1.669792, 4.487513, 4.314447], [4.445071, 4.020067, 3.848822], [5.336361, -0.077676, 6.193913], [3.142771, 2.811939, 6.193913], [0.0, -0.0, -0.0], [2.8215, 2.8215, 0.0], [0.0, -0.0, 4.129275], [2.8215, 2.8215, 4.129275], [2.85455, -0.130983, 2.064638], [0.011729, 2.715049, 2.064638], [2.78845, 0.130983, 6.193913], [-0.011729, 2.927951, 6.193913]]}}, {"material": "Ba₀.₅Pb₀.₅SnO₃", "is_an_ordered_model_of_an_alloy": true, "strains_along_the_cell_vectors_in_the_plane_percent": [-2.72, -2.72], "principal_strains_in_the_plane_percent": [-2.72, -2.72], "strain_along_the_growth_percent": 2.97, "mean_bonds_A": {"Sn–O": 2.053}, "mean_B_O_B_angles_degrees": {"in the plane": 161.5, "across the plane": 174.3}, "electronic_permittivity_r2scan": 4.89, "share_of_exact_exchange": 0.205, "orbitals_of_the_edges_r2scan": {"valence": {"O 2s": 0.008, "O 2p": 0.706, "Sn 5p": 0.016, "Pb 6s": 0.263, "Pb 6p": 0.006}, "conduction": {"O 2s": 0.177, "O 2p": 0.178, "Sn 5s": 0.601, "Ba 6s": 0.014, "Pb 6s": 0.026}}, "gap_eV": {"r²SCAN": 2.175, "HSE06": 2.838, "dielectric-dependent hybrid": 3.174, "that hybrid with spin–orbit coupling": 3.159}, "structure_before_relaxing_A": {"symbols": ["O", "O", "O", "O", "O", "O", "O", "O", "O", "O", "O", "O", "Sn", "Sn", "Sn", "Sn", "Ba", "Pb", "Ba", "Pb"], "cell": [[5.643, 0.0, 0.0], [0.0, 5.643, 0.0], [0.0, 0.0, 8.340045]], "positions": [[1.269675, 1.551825, -0.208523], [4.091175, 1.269675, 0.208523], [1.551825, 4.373325, -0.208523], [4.373325, 4.091175, 0.208523], [0.282121, 0.0, 2.085011], [2.539379, 2.8215, 2.085011], [1.551825, 1.269675, 4.378545], [4.373325, 1.551825, 3.9615], [1.269675, 4.091175, 4.378545], [4.091175, 4.373325, 3.9615], [-0.282121, 0.0, 6.255034], [3.103621, 2.8215, 6.255034], [0.0, 0.0, 0.0], [2.8215, 2.8215, 0.0], [0.0, 0.0, 4.170023], [2.8215, 2.8215, 4.170023], [2.8215, 0.0, 2.085011], [0.0, 2.8215, 2.085011], [2.8215, 0.0, 6.255034], [0.0, 2.8215, 6.255034]]}, "structure_after_relaxing_A": {"symbols": ["O", "O", "O", "O", "O", "O", "O", "O", "O", "O", "O", "O", "Sn", "Sn", "Sn", "Sn", "Ba", "Pb", "Ba", "Pb"], "cell": [[5.643, 0.0, 0.0], [0.0, 5.643, 0.0], [0.0, -0.028123, 8.446365]], "positions": [[1.17475, 1.619693, 8.401829], [4.011114, 1.191185, 0.030936], [1.631886, 4.423692, 8.415429], [4.46825, 3.995184, 0.044536], [0.052308, -0.007031, 2.111591], [2.66259, 2.814469, 2.111591], [1.631886, 1.177123, 4.254118], [4.46825, 1.633754, 4.178647], [1.17475, 3.981122, 4.267718], [4.011114, 4.437753, 4.192247], [5.590692, -0.021093, 6.334774], [2.98041, 2.800407, 6.334774], [-0.0, 0.0, -0.0], [2.8215, 2.8215, -0.0], [-0.0, -0.014062, 4.223182], [2.8215, 2.807438, 4.223182], [2.836534, -0.007031, 2.111591], [0.098902, 2.814469, 2.111591], [2.806466, -0.021093, 6.334774], [-0.098902, 2.800407, 6.334774]]}}], "superlattice": {"thicknesses_A": {"Ba₀.₅Pb₀.₅SnO₃": 23.2, "Sr₀.₅Pb₀.₅SnO₃": 26.8}, "atoms_held": [1, 3, 6, 8, 11, 14, 17, 20, 23, 26, 29, 31, 34, 36, 39, 42, 45, 48, 51, 53, 56, 59, 63, 66, 70, 73, 76, 79, 82, 85, 89, 92, 95, 98, 102, 105, 108, 111, 115, 118], "structure_before_relaxing_A": {"symbols": ["O", "O", "O", "O", "O", "O", "O", "O", "O", "O", "O", "O", "O", "O", "O", "O", "O", "O", "O", "O", "O", "O", "O", "O", "O", "O", "O", "O", "O", "O", "O", "O", "O", "Sn", "Sn", "Sn", "Sn", "Sn", "Sn", "Sn", "Sn", "Sn", "Sn", "Sn", "Ba", "Ba", "Ba", "Pb", "Pb", "Pb", "Ba", "Ba", "Pb", "Pb", "Pb", "O", "O", "O", "O", "O", "O", "O", "O", "O", "O", "O", "O", "O", "O", "O", "O", "O", "O", "O", "O", "O", "O", "O", "O", "O", "O", "O", "O", "O", "O", "O", "O", "O", "O", "O", "O", "O", "O", "O", "Sn", "Sn", "Sn", "Sn", "Sn", "Sn", "Sn", "Sn", "Sn", "Sn", "Sn", "Sn", "Sn", "Sr", "Sr", "Sr", "Pb", "Pb", "Pb", "Sr", "Sr", "Sr", "Sr", "Pb", "Pb", "Pb"], "cell": [[5.643, 0.0, 0.0], [0.0, 5.643, 0.0], [0.0, -0.077338, 50.067791]], "positions": [[1.17475, 1.570478, 50.023255], [1.17475, 1.619693, 8.401829], [1.17475, 1.59157, 16.848194], [4.011114, 1.163062, 8.477301], [4.011114, 1.134939, 16.923666], [1.631886, 4.374477, 50.036855], [1.631886, 4.423692, 8.415429], [1.631886, 4.395569, 16.861794], [4.46825, 3.967061, 8.490901], [4.46825, 3.938938, 16.937266], [0.052308, 5.635969, 2.111591], [0.052308, 5.607846, 10.557956], [0.052308, 5.579723, 19.004321], [2.66259, 2.814469, 2.111591], [2.66259, 2.786346, 10.557956], [2.66259, 2.758223, 19.004321], [1.631886, 1.177123, 4.254118], [1.631886, 1.149, 12.700483], [1.631886, 1.120877, 21.146848], [4.46825, 1.633754, 4.178647], [4.46825, 1.605631, 12.625012], [4.46825, 1.577508, 21.071377], [1.17475, 3.981122, 4.267718], [1.17475, 3.952999, 12.714083], [1.17475, 3.924876, 21.160448], [4.011114, 4.437753, 4.192247], [4.011114, 4.40963, 12.638612], [4.011114, 4.381507, 21.084977], [5.590692, 5.621907, 6.334774], [5.590692, 5.593784, 14.781139], [2.98041, 2.800407, 6.334774], [2.98041, 2.772284, 14.781139], [2.98041, 2.744161, 23.227504], [-0.0, 0.0, 0.0], [-0.0, 5.614877, 8.446365], [-0.0, 5.586754, 16.89273], [2.8215, 2.793377, 8.446365], [2.8215, 2.765254, 16.89273], [-0.0, 5.628938, 4.223182], [-0.0, 5.600815, 12.669547], [-0.0, 5.572692, 21.115912], [2.8215, 2.807438, 4.223182], [2.8215, 2.779315, 12.669547], [2.8215, 2.751192, 21.115912], [2.836534, 5.635969, 2.111591], [2.836534, 5.607846, 10.557956], [2.836534, 5.579723, 19.004321], [0.098902, 2.814469, 2.111591], [0.098902, 2.786346, 10.557956], [0.098902, 2.758223, 19.004321], [2.806466, 5.621907, 6.334774], [2.806466, 5.593784, 14.781139], [5.544098, 2.800407, 6.334774], [5.544098, 2.772284, 14.781139], [5.544098, 2.744161, 23.227504], [1.197929, 1.545595, 25.011688], [1.197929, 1.545595, 33.270238], [1.197929, 1.545595, 41.528788], [3.973208, 1.078149, 25.477313], [3.973208, 1.078149, 33.735863], [3.973208, 1.078149, 41.994413], [3.973208, 1.155487, 0.185172], [1.669792, 4.410175, 25.106969], [1.669792, 4.410175, 33.365519], [1.669792, 4.410175, 41.624069], [4.445071, 3.942729, 25.572594], [4.445071, 3.942729, 33.831144], [4.445071, 3.942729, 42.089694], [4.445071, 4.020067, 0.280453], [0.306639, 0.000338, 27.356779], [0.306639, 0.000338, 35.615329], [0.306639, 0.000338, 43.873879], [2.500229, 2.753723, 27.356779], [2.500229, 2.753723, 35.615329], [2.500229, 2.753723, 43.873879], [1.197929, 1.545595, 29.701869], [1.197929, 1.545595, 37.960419], [1.197929, 1.545595, 46.218969], [3.973208, 1.078149, 29.236244], [3.973208, 1.078149, 37.494794], [3.973208, 1.078149, 45.753344], [1.669792, 4.410175, 29.606588], [1.669792, 4.410175, 37.865138], [1.669792, 4.410175, 46.123688], [4.445071, 3.942729, 29.140963], [4.445071, 3.942729, 37.399513], [4.445071, 3.942729, 45.658063], [5.336361, 5.487986, 23.227504], [5.336361, 5.487986, 31.486054], [5.336361, 5.487986, 39.744604], [5.336361, 5.487986, 48.003154], [3.142771, 2.734601, 31.486054], [3.142771, 2.734601, 39.744604], [3.142771, 2.734601, 48.003154], [-0.0, 5.565662, 25.292141], [-0.0, 5.565662, 33.550691], [-0.0, 5.565662, 41.809241], [2.8215, 2.744162, 25.292141], [2.8215, 2.744162, 33.550691], [2.8215, 2.744162, 41.809241], [2.8215, 2.8215, -0.0], [-0.0, 5.565662, 29.421416], [-0.0, 5.565662, 37.679966], [-0.0, 5.565662, 45.938516], [2.8215, 2.744162, 29.421416], [2.8215, 2.744162, 37.679966], [2.8215, 2.744162, 45.938516], [2.85455, 5.434679, 27.356779], [2.85455, 5.434679, 35.615329], [2.85455, 5.434679, 43.873879], [0.011729, 2.637711, 27.356779], [0.011729, 2.637711, 35.615329], [0.011729, 2.637711, 43.873879], [2.78845, 0.053645, 23.227504], [2.78845, 0.053645, 31.486054], [2.78845, 0.053645, 39.744604], [2.78845, 0.053645, 48.003154], [5.631271, 2.850613, 31.486054], [5.631271, 2.850613, 39.744604], [5.631271, 2.850613, 48.003154]]}, "structure_after_relaxing_A": {"symbols": ["O", "O", "O", "O", "O", "O", "O", "O", "O", "O", "O", "O", "O", "O", "O", "O", "O", "O", "O", "O", "O", "O", "O", "O", "O", "O", "O", "O", "O", "O", "O", "O", "O", "Sn", "Sn", "Sn", "Sn", "Sn", "Sn", "Sn", "Sn", "Sn", "Sn", "Sn", "Ba", "Ba", "Ba", "Pb", "Pb", "Pb", "Ba", "Ba", "Pb", "Pb", "Pb", "O", "O", "O", "O", "O", "O", "O", "O", "O", "O", "O", "O", "O", "O", "O", "O", "O", "O", "O", "O", "O", "O", "O", "O", "O", "O", "O", "O", "O", "O", "O", "O", "O", "O", "O", "O", "O", "O", "O", "Sn", "Sn", "Sn", "Sn", "Sn", "Sn", "Sn", "Sn", "Sn", "Sn", "Sn", "Sn", "Sn", "Sr", "Sr", "Sr", "Pb", "Pb", "Pb", "Sr", "Sr", "Sr", "Sr", "Pb", "Pb", "Pb"], "cell": [[5.643, 0.0, 0.0], [0.0, 5.643, 0.0], [0.0, -0.077338, 50.067791]], "positions": [[1.183423, 1.560519, 49.930341], [1.17475, 1.619693, 8.401829], [1.17276, 1.595061, 16.834333], [4.011114, 1.163062, 8.477301], [4.010791, 1.14145, 16.932182], [1.658508, 4.415619, 49.946503], [1.631886, 4.423692, 8.415429], [1.627781, 4.397995, 16.861213], [4.46825, 3.967061, 8.490901], [4.457748, 3.950741, 16.94391], [0.077946, 5.778394, 2.115357], [0.052308, 5.607846, 10.557956], [0.069904, 5.559895, 19.00988], [2.621503, 2.779393, 2.113803], [2.66259, 2.786346, 10.557956], [2.636558, 2.752407, 19.011692], [1.622322, 1.181121, 4.292611], [1.631886, 1.149, 12.700483], [1.676424, 1.078553, 21.273447], [4.449795, 1.622763, 4.198865], [4.46825, 1.605631, 12.625012], [4.498938, 1.611601, 21.012684], [1.175609, 3.990943, 4.25689], [1.17475, 3.952999, 12.714083], [1.15414, 3.908948, 21.155961], [4.017703, 4.42763, 4.161575], [4.011114, 4.40963, 12.638612], [3.961606, 4.432535, 21.097744], [5.58371, 5.499706, 6.337077], [5.590692, 5.593784, 14.781139], [2.977616, 2.830537, 6.336346], [2.98041, 2.772284, 14.781139], [3.047308, 2.767097, 23.200404], [-0.017799, 0.003323, 0.006231], [0.0, 5.614877, 8.446365], [-0.000626, 5.593886, 16.893942], [2.8215, 2.793377, 8.446365], [2.816719, 2.767681, 16.894393], [-0.002716, 5.632023, 4.225532], [0.0, 5.600815, 12.669547], [-0.004378, 5.583329, 21.122114], [2.811443, 2.807145, 4.225491], [2.8215, 2.779315, 12.669547], [2.82622, 2.753767, 21.123122], [2.827567, 5.623366, 2.101135], [2.836534, 5.607846, 10.557956], [2.831437, 5.591051, 19.017824], [0.072945, 2.727905, 2.148032], [0.098902, 2.786346, 10.557956], [0.087713, 2.803122, 18.990737], [2.809494, 5.632334, 6.334721], [2.806466, 5.593784, 14.781139], [5.548499, 2.89361, 6.340817], [5.544098, 2.772284, 14.781139], [5.576242, 2.806675, 23.165682], [1.160436, 1.574147, 25.068867], [1.197929, 1.545595, 33.270238], [1.193525, 1.550593, 41.531593], [3.950329, 1.030416, 25.382468], [3.973208, 1.078149, 33.735863], [3.967179, 1.074139, 41.978797], [3.969895, 1.16392, 0.015608], [1.705934, 4.424402, 25.157877], [1.669792, 4.410175, 33.365519], [1.671528, 4.414408, 41.63889], [4.477101, 3.900582, 25.471864], [4.445071, 3.942729, 33.831144], [4.447209, 3.940981, 42.086051], [4.483638, 3.981772, 0.218852], [0.264522, 0.01106, 27.345498], [0.306639, 0.000338, 35.615329], [0.280445, 0.024076, 43.869316], [2.537433, 2.724489, 27.345077], [2.500229, 2.753723, 35.615329], [2.5169, 2.728998, 43.870865], [1.193101, 1.548114, 29.676594], [1.197929, 1.545595, 37.960419], [1.190567, 1.547821, 46.20746], [3.964215, 1.062593, 29.255125], [3.973208, 1.078149, 37.494794], [3.961559, 1.066226, 45.806576], [1.676764, 4.411904, 29.573955], [1.669792, 4.410175, 37.865138], [1.680321, 4.423624, 46.060925], [4.45301, 3.932595, 29.147133], [4.445071, 3.942729, 37.399513], [4.453453, 3.929693, 45.684259], [5.468215, 5.474646, 23.200213], [5.347484, 5.47746, 31.484362], [5.336361, 5.487986, 39.744604], [5.403001, 5.421673, 48.003201], [3.136514, 2.738993, 31.483859], [3.142771, 2.734601, 39.744604], [3.080843, 2.800397, 48.003982], [0.017637, 5.552305, 25.275062], [0.0, 5.565662, 33.550691], [-0.003558, 5.567334, 41.805823], [2.81824, 2.721836, 25.273656], [2.8215, 2.744162, 33.550691], [2.823772, 2.744528, 41.807264], [2.823907, 2.83638, 0.007888], [-0.002967, 5.560801, 29.417704], [0.0, 5.565662, 37.679966], [0.002748, 5.565562, 45.933456], [2.829724, 2.740035, 29.416619], [2.8215, 2.744162, 37.679966], [2.810541, 2.743695, 45.936492], [2.858652, 5.437107, 27.346939], [2.85455, 5.434679, 35.615329], [2.853289, 5.444815, 43.874914], [0.048853, 2.623816, 27.328931], [0.011729, 2.637711, 35.615329], [0.024352, 2.638234, 43.877884], [2.840032, -0.064851, 23.225185], [2.78763, 0.047918, 31.48022], [2.78845, 0.053645, 39.744604], [2.779933, 0.03205, 47.98416], [5.628163, 2.850354, 31.478976], [5.631271, 2.850613, 39.744604], [5.574715, 2.866769, 48.036689]]}}, "run_times": ["r²SCAN relaxation of a strained layer in the DFT code, 4 runs (20 atoms): 37 to 58 s each on 16 vCPUs (AMD EPYC, Intel Xeon).", "r²SCAN bands and permittivity of a strained layer in the DFT code, 2 runs (20 atoms): 86 to 161 s each on 16 vCPUs (AMD EPYC).", "r²SCAN, HSE06, dielectric-dependent hybrid and spin–orbit levels of a strained layer in the DFT code, 2 runs (20 atoms): 134 to 199 s each on 16 vCPUs (AMD EPYC, Intel Xeon).", "r²SCAN relaxation of the superlattice (120 atoms): 303 s on 16 vCPUs (Intel Xeon)."]}